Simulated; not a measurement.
{"formula": "C15H17NO3", "space_group": "P2_1", "property": "Bader charges", "method": {"name": "r²SCAN+rVV10, with Bader's analysis of the density", "program": "our DFT code", "known_error": "In our tests on over 100 crystals, our DFT code's and VASP's mean charges of an element differed by 0.01 e in the median, and by about 0.3 e at most, in perchlorates, where our DFT code's match a calculation with all the electrons."}, "notes": ["Sites are numbered by element in the order of the structure's list, and are given only where an element's atoms differ by 0.05 e or more.", "A Bader charge is not an oxidation state: in a salt it's usually smaller, and in an alloy it also counts how the atoms share the space.", "Our own script averages the atoms' charges, and gives any maximum of the density on a bond between two like atoms of a non-metal or metalloid to those atoms.", "The remaining notes are on the crystal's structure and ground state.", "In a crystal of molecules, the gap in r²SCAN+rVV10 was typically 35 to 45% narrower than by G₀W₀ in our tests."], "values": {"mean_charges_e": {"C": 0.19, "H": 0.05, "O": -0.97, "N": -0.71}, "charges_of_unlike_sites_e": {"C1": 0.04, "C2": 0.47, "C3": 1.01, "C4": -0.05, "C5": -0.05, "C6": 0.02, "C7": 0.04, "C8": -0.03, "C9": 0.46, "C10": -0.05, "C11": 0.66, "C12": 0.02, "C13": -0.04, "C14": -0.04, "C15": 0.39, "H1": 0.02, "H2": 0.02, "H3": 0.02, "H4": 0.05, "H5": 0.05, "H6": 0.04, "H7": 0.04, "H8": 0.04, "H9": 0.04, "H10": 0.02, "H11": 0.06, "H12": 0.09, "H13": 0.06, "H14": 0.06, "H15": 0.06, "H16": 0.07, "H17": 0.05, "O1": -1.1, "O2": -1.11, "O3": -0.71}, "mean_basin_volumes_Å3": {"C": 9.1, "H": 6.4, "O": 13.6, "N": 15.9}}, "structure": {"cell": {"a": 5.496, "b": 8.106, "c": 13.678, "beta": 93.16}, "sites": [["C", "2a", -0.0078, 0, 0.1813], ["C", "2a", 0.0424, 0.0655, 0.7929], ["C", "2a", 0.0141, 0.8421, 0.2396], ["C", "2a", 0.0251, 0.2262, 0.3962], ["C", "2a", 0.0652, 0.2293, 0.4973], ["C", "2a", 0.0817, 0.9828, 0.0767], ["C", "2a", 0.1389, 0.1491, 0.2275], ["C", "2a", 0.1895, 0.1486, 0.337], ["C", "2a", 0.204, 0.6003, 0.2605], ["C", "2a", 0.2706, 0.1534, 0.5412], ["C", "2a", 0.3528, 0.1591, 0.1641], ["C", "2a", 0.3521, 0.0268, 0.0876], ["C", "2a", 0.3939, 0.0713, 0.3815], ["C", "2a", 0.4336, 0.0733, 0.4828], ["C", "2a", 0.4827, 0.1191, 0.01], ["H", "2a", 0.0238, 0.0146, 0.8663], ["H", "2a", -0.0128, 0.0739, 0.0297], ["H", "2a", 0.0294, 0.3648, 0.6839], ["H", "2a", 0.0651, 0.7928, 0.4593], ["H", "2a", 0.0268, 0.2575, 0.2095], ["H", "2a", 0.0471, 0.8601, 0.0464], ["H", "2a", 0.1367, 0.7848, 0.6372], ["H", "2a", 0.1583, -0.0167, 0.7527], ["H", "2a", 0.2011, 0.5305, 0.8206], ["H", "2a", 0.1932, 0.5858, 0.3399], ["H", "2a", 0.3054, 0.1581, 0.6201], ["H", "2a", 0.3534, 0.5267, 0.2346], ["H", "2a", 0.357, 0.1841, 0.9582], ["H", "2a", 0.3903, 0.5456, 0.0301], ["H", "2a", 0.4069, 0.5118, 0.4842], ["H", "2a", 0.4555, 0.9199, 0.1163], ["H", "2a", 0.522, 0.0083, 0.3368], ["O", "2a", 0.1549, 0.2245, 0.8017], ["O", "2a", 0.2453, 0.7692, 0.2368], ["O", "2a", 0.3738, 0.7436, 0.9336], ["N", "2a", 0.4996, 0.2781, 0.1523]], "relaxed_in": "r²SCAN+rVV10", "starting_structure": "a measured one from the Crystallography Open Database"}, "ground_state": {"method": "r²SCAN+rVV10", "program": "our DFT code", "energy_above_hull_meV_per_atom": 255, "magnetic_order": "none"}, "notes_on_the_results": {"notes": ["The remaining notes are on the crystal's structure and ground state.", "Its volume ends 8% smaller than in the measured structure from which it began. The calculation leaves out thermal and zero-point expansion."]}, "run_times": {"this_property": ["Our DFT code, r²SCAN+rVV10 single point with Bader charges (72 atoms, 60 k-points): 64 s on 16 vCPUs (Intel Xeon)."]}}